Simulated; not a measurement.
{"formula": "MgRh4Zn2Si", "space_group": "P4/mmm", "property": "optical response and colour of a metal", "method": {"name": "r²SCAN", "program": "dft", "known_error": "In our tests on 21 metals, its reflectance near 633 nm missed the measured one by 4 percentage points in the median, but by 19 to 28 in copper, TiN and AuAl₂, and in an earlier test by 38 in VN."}, "notes": ["The spectrum is that of independent particles, without local fields or spin–orbit coupling. The free electrons' damping isn't calculated, but taken as 0.1 eV. The transitions between bands are smeared by 0.1 eV, and their lifetimes, which would smooth peaks and dips, are left out.", "A reflectance is a flat surface's at normal incidence, and the colour is that of its mirror reflection in daylight. They and ε are means over polarisations. The film is free-standing and has that mean ε, and the sunlight is AM1.5G. The sphere is far smaller than the wavelength, and a value for a range is a mean over photon energy.", "The lowest plasmon is taken as the first energy at which ε₁ rises through zero with an ε₂ under 2, or under 5 if that zero is sharp. The strongest peak of energy loss can lie far higher. Over 8 eV ε₁ often grazes zero, so the plasmon can be many eV wide, and another zero could have counted. Its energy hasn't been tested against measurement."], "values": {"unscreened_plasma_energy_of_free_electrons_eV": 5.72, "least_unscreened_plasma_energy_over_polarisations_eV": 5.48, "polarisation_of_plasmon_and_onset": "none, as they are those of the mean ε", "lowest_plasmon_eV": 19.45, "interband_onset_eV": null, "reflectance_percent": {"450 nm": 50, "550 nm": 53, "633 nm": 50, "650 nm": 50}, "permittivity_at_633_nm": {"ε1": 1.3, "ε2": 17}, "interband_ε2": {"0.5 eV": 26, "0.75 eV": 21, "1 eV": 19, "1.25 eV": 16, "1.5 eV": 16, "2 eV": 17, "3 eV": 12, "5 eV": 5.3}, "colour_CIELAB": {"L*": 77, "a*": -3, "b*": 1, "C*": 3}, "sunlight_absorbed_by_an_opaque_piece_percent": 42, "daylight_through_a_10_nm_film_percent": 25, "width_of_hyperbolic_range_eV": 0.0, "absorption_of_a_small_sphere_in_water_um2_per_um3": {"400 to 700 nm": 17, "700 to 1350 nm": 7.4}, "mean_interband_ε2_from_800_to_2500_nm": 19}, "structure": {"cell": {"a": 4.199, "c": 6.038}, "sites": [["Mg", "1a", 0, 0, 0], ["Rh", "4i", 0, 0.5, 0.2656], ["Zn", "1b", 0, 0, 0.5], ["Zn", "1c", 0.5, 0.5, 0], ["Si", "1d", 0.5, 0.5, 0.5]], "relaxed_in": "r²SCAN", "starting_structure": "a calculated one from the Open Quantum Materials Database"}, "ground_state": {"method": "r²SCAN", "program": "dft", "energy_above_hull_meV_per_atom": 6, "magnetic_order": "none"}, "notes_on_the_results": {"notes": ["The free electrons' plasma energy is 5.72 eV (5.8 across c and 5.5 along c). The mean ε₁ first rises through zero at 1.69 eV, but with an ε₂ of 17 that is too damped to count as a plasmon. The lowest zero that is sharp, or has little loss, is the plasmon at 19.45 eV.", "The mean ε₂ of the transitions between bands is already over 1 at 0.3 eV, the lowest energy that is looked at, so no onset is given. A clear window, in which it stays under 1 just above the plasmon, is looked for only where the plasmon lies under 5 eV.", "At 633 nm, by axis, ε is 2.3 + 18i across c and −0.59 + 16i along c.", "Between 0.5 and 5 eV, a small sphere of it in water absorbs with its most prominent peak at 4.18 eV, where its cross-section for each volume is 63 μm² per μm³ and ε is −0.98 + 5.5i for the polarisation that absorbs most. The sphere's plasmon needs ε₁ near −3.5 and a small ε₂.", "From 1.58 eV to 2.11 eV, ε₁ is negative for one polarisation and positive for another, and that is the widest of several such stretches. But to count as hyperbolic it has to be larger in size than ε₂ in both, and no such range is 0.05 eV wide. Within that stretch it comes nearest at 1.77 eV, where ε is 1.6 + 17i across c and −1.6 + 17i along c."]}, "run_times": {"this_property": ["r²SCAN single point with independent-particle optics (8 atoms, 576 k-points, 54 empty bands): 11 min on 4 vCPUs (AMD EPYC)."]}}